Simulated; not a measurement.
{"formula": "Pt2MnAl", "space_group": "P4/mmm", "property": "Bader charges", "method": {"name": "r²SCAN, with Bader's analysis of the density", "program": "our DFT code", "known_error": "In our tests on over 100 crystals, our DFT code's and VASP's mean charges of an element differed by 0.01 e in the median, and by about 0.3 e at most, in perchlorates, where our DFT code's match a calculation with all the electrons."}, "notes": ["A Bader charge is not an oxidation state: in a salt it's usually smaller, and in an alloy it also counts how the atoms share the space.", "Our own script averages the atoms' charges, and gives any maximum of the density on a bond between two like atoms of a non-metal or metalloid to those atoms.", "Electrons between the atoms, as in an electride, count as an atom's unless the density has a maximum there.", "The values leave out spin–orbit coupling.", "The remaining notes are on the crystal's structure and ground state.", "r²SCAN can give a metal moments that are too large, or that the real one lacks, and can choose the wrong order."], "values": {"mean_charges_e": {"Pt": -1.56, "Mn": 0.93, "Al": 2.2}, "mean_basin_volumes_Å3": {"Pt": 21.3, "Mn": 10.8, "Al": 4.6}}, "structure": {"cell": {"a": 2.845, "c": 7.172}, "sites": [["Pt", "2g", 0, 0, 0.2649], ["Mn", "1c", 0.5, 0.5, 0], ["Al", "1d", 0.5, 0.5, 0.5]], "relaxed_in": "r²SCAN", "starting_structure": "a calculated one from the Alexandria database"}, "ground_state": {"method": "r²SCAN", "program": "our DFT code", "energy_above_hull_meV_per_atom": 4, "magnetic_order": "antiferromagnetic"}, "run_times": {"this_property": ["Our DFT code, r²SCAN single point with Bader charges (8 atoms, 800 k-points, spin-polarised): 45 s on 4 vCPUs (AMD EPYC)."]}}